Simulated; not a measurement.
{"formula": "Cr0.25Mn0.75B4", "space_group": "Pnnm", "property": "random alloy", "of": {"alloy": "Cr1-xMnxB4", "x": 0.75}, "method": {"name": "r²SCAN on a special quasirandom cell of 80 atoms, at 0 K and without the entropy of mixing", "program": "The DFT code, and icet 4.0 for the arrangement", "known_error": "We have no test on such alloys, and in our tests on eight alloys of two metals, the mixing energy missed the measured or fitted one by 17 meV per atom on average, and by 48 in Cu–Au."}, "notes": ["In our tests two codes' mixing energies differed by up to 1.3 meV per atom, which here would be 0.03 eV in the interaction parameter.", "In our tests on metals, r²SCAN made strong magnets' moments 14% too large on average, and gave moments to many that have no magnetic order, which can also shift a mixing energy.", "The cell holds only 4 Cr atoms, so it is a rough stand-in for a random alloy.", "The distances are means over each shared site's 12 nearest atoms.", "r²SCAN puts the magnetic metals Cr, Fe and Co too low in energy beside many of their compounds, so one that has been made can seem unstable, most of all where that element is among its competing phases. In our tests, the formation energies of CoSb, Co₂P, Zr₂Co, HfCo₂, FeGe, FeSi and Cr₃Si lay about 0.1 to 0.2 eV per atom above measured ones, but those of Pt's alloys with Cr or Fe (CrPt₃, FePt, FePt₃ and Fe₃Pt) lay about as far below."], "values": {"mixing_energy_meV_per_atom": 1.5, "interaction_parameter_eV_per_shared_site": 0.039, "formation_energy_eV_per_atom": -0.243, "net_spin_moment_μB_per_atom": 0.0, "mean_sizes_of_spin_moments_in_atomic_spheres_μB": {"Cr": 0.28, "Mn": 0.66}, "density_g_per_cm3": 4.48, "volume_Å3_per_atom": 7.22, "volume_above_vegards_law_percent": 0.0, "mean_nearest_neighbour_distances_Å": {"Cr–B": 2.16, "Mn–B": 2.15}}, "structure": {"cell": {"a": 4.626, "b": 5.362, "c": 2.913}, "sites": [[{"Cr": 0.25, "Mn": 0.75}, "2a", 0, 0, 0], ["B", "4g", 0.1654, 0.369, 0], ["B", "4g", 0.2324, 0.6832, 0]], "relaxed_in": "r²SCAN", "starting_structure": "one between the relaxed CrB4 and MnB4, both begun in the structure of CrB4, which is a calculated one from the Materials Project"}, "ground_state": {"method": "r²SCAN", "program": "dft", "energy_above_hull_meV_per_atom": 1}, "notes_on_the_results": {"notes": ["The mixing energy takes the end members on the cell's own k-points, and would be 1.5 meV per atom with them on their usual meshes. In our tests on small cells of metals, the k-points left errors of up to 4 meV per atom in the mixing energy.", "The cell's spins were started in the antiferromagnetic order that was found for MnB4. No other start was tried, so a lower state may exist, and a real alloy's spins may be disordered. The mixing energy is taken from each end member's own lowest state, which for CrB4 has no moments.", "The structure is the supercell's average, in CrB4's symmetry, and the atoms lie up to 0.09 Å from its sites. A learned potential took the relaxation's first steps, and DFT finished it.", "The formation energy is relative to antiferromagnetic bcc Cr, antiferromagnetic δ-Mn (lower in r²SCAN than its usual form) and α-rhombohedral B."]}, "run_times": {"this_property": ["r²SCAN single point, 13 runs (10 atoms): from 6 s (504 k-points, light settings) to 14 s (384 k-points, spin-polarised, light settings) on 4 vCPUs (AMD EPYC), summing to 2.1 min.", "r²SCAN single point, 11 runs (spin-polarised, light settings): from 5 s (10 atoms, 450 k-points) to 13 s (20 atoms, 180 k-points) on 16 vCPUs (AMD EPYC), summing to 88 s.", "r²SCAN relaxation (10 atoms, 540 k-points, 6 steps): 4 s on 16 vCPUs (AMD EPYC).", "r²SCAN single point with band energies, 2 runs (10 atoms, 588 k-points): 6 s (bands at 470 k-points) and 11 s (bands at 1,580 k-points) on 16 vCPUs (AMD EPYC).", "r²SCAN single point with band energies, 2 runs (10 atoms, 588 k-points): 6 s (bands at 25 k-points) and 9 s (bands at 40 k-points) on 4 vCPUs (AMD EPYC).", "The learned potential PET-OMat, first guess at the structure, which DFT may not use (10 atoms): 10 s on 4 vCPUs (AMD EPYC).", "r²SCAN single point, 10 runs (10 atoms): from 6 s (144 k-points, spin-polarised) to 13 s (384 k-points, spin-polarised, light settings) on 4 vCPUs (AMD EPYC), summing to 99 s.", "r²SCAN single point, 20 runs (spin-polarised): from 6 s (10 atoms, 450 k-points, light settings) to 4.8 min (80 atoms, 150 k-points) on 16 vCPUs (AMD EPYC), summing to 8.4 min.", "r²SCAN relaxation, 4 runs (spin-polarised): from 12 s (10 atoms, 540 k-points, 8 steps) to 4.4 min (80 atoms, 64 k-points, 5 steps) on 16 vCPUs (AMD EPYC), summing to 5.3 min.", "r²SCAN single point with band energies (10 atoms, 1,232 k-points, bands at 756 k-points, spin-polarised): 17 s on 16 vCPUs (AMD EPYC).", "The learned potential PET-OMat, relaxations of the shaken end members, with the choice of their supercell (80 atoms): 26 s on 4 vCPUs (AMD EPYC).", "icet and the learned potential PET-OMat, search for a special quasirandom structure, and its relaxation to start DFT from (80 atoms): 35 s on 4 vCPUs (AMD EPYC).", "r²SCAN relaxation, unconverged (80 atoms, 64 k-points, spin-polarised, 6 steps): 6.1 min on 16 vCPUs (AMD EPYC).", "Together these used 6.2 vCPU-hours.", "Its runs, timed or not, include those on its pure end members."]}}